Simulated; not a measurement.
{"formula": "TiFeRuIr", "space_group": "F-43m", "property": "magnetic ground state among collinear orders", "method": {"name": "r²SCAN", "program": "dft", "known_error": "On metals of V to Ni other than oxides and halides in our tests, it told rightly whether a magnet has a net moment or is an antiferromagnet in 82 of 96, made strong magnets' net moments 14% too large on average, and gave moments to 13 of 22 that have no magnetic order. Its competing phases and elements may have used any of our builds. Put on one zero, their energies agreed within 0.13 meV per atom in nine of ten, but about one magnetic run in fifty ended in another state."}, "notes": ["The moments are spins alone, and a site's is that within a sphere whose radius is about 0.4 of its atom's shortest bond.", "The values with spin–orbit coupling rest on a further run, with no atom moved and the spins started along c. All the others leave it out.", "Moments that are too large can reverse the polarisation's sign, as they do in iron.", "r²SCAN puts the magnetic metals Cr, Fe and Co too low in energy beside many of their compounds, so one that has been made can seem unstable, most of all where that element is among its competing phases.", "In our tests r²SCAN made most magnetic metals' net moments too large, a few by over half. A weak moment can be several times too large, and even a large one may not be real.", "The magnetic orders were compared without spin–orbit coupling, which is strong on Ru, and can change which is lowest."], "caution": "Some of these results are doubtful; see the notes after them.", "values": {"magnetic_order": "ferromagnetic", "kind_of_order_is_decided_in_this_method": true, "net_moment_μB_per_formula_unit": 4.77, "magnetisation_T": 0.99, "site_moments_μB": {"Ti": 0.06, "Fe": 3.48, "Ru": 0.78, "Ir": 0.5}, "spin_polarisation_at_fermi_level_percent": -5, "with_spin_orbit": {"sizes_of_spin_moments_μB": {"Fe": 3.47, "Ru": 0.77, "Ir": 0.49}, "net_spin_moment_μB_per_formula_unit": 4.74}, "without_it_on_the_same_k_points": {"sizes_of_spin_moments_μB": {"Fe": 3.48, "Ru": 0.78, "Ir": 0.5}, "net_spin_moment_μB_per_formula_unit": 4.76}, "list_of_orders": [{"order": "parallel spins", "energy_meV_per_magnetic_atom": 0}, {"order": "spins opposed in 1/4 of the Fe–Fe pairs at 4.29 Å and half at 6.07 Å", "energy_meV_per_magnetic_atom": 81}, {"order": "spins opposed in 2/3 of the Fe–Fe pairs at 4.29 Å and none at 6.07 Å", "energy_meV_per_magnetic_atom": 137}, {"order": "spins opposed in 2/3 of the Fe–Fe pairs at 4.29 Å and 1/3 at 6.07 Å", "energy_meV_per_magnetic_atom": 158}]}, "structure": {"cell": {"a": 6.073}, "sites": [["Ti", "4a", 0, 0, 0], ["Fe", "4b", 0.5, 0.5, 0.5], ["Ru", "4c", 0.25, 0.25, 0.25], ["Ir", "4d", 0.75, 0.75, 0.75]], "relaxed_in": "r²SCAN", "starting_structure": "a calculated one from the Alexandria database"}, "ground_state": {"method": "r²SCAN", "program": "dft", "energy_above_hull_meV_per_atom": 4}, "notes_on_the_results": {"notes": ["By their coarse meshes of k-points, the list's energies can be several meV off.", "The polarisation is averaged over about 0.1 eV, and is negative since it favours the minority spin.", "This is the lowest state found from seven collinear starts. The list's distances and energies, per Fe, are from rougher runs with fewer k-points, on the structure relaxed from parallel spins. With the two compared states relaxed and with the full k-points, the best other state of short period (spins opposed in 2/3 of the pairs at 4.29 Å and none at 6.07 Å) lies 135 meV per Fe higher. An order that turns over less often, as with two layers up and two down, or unevenly, as with one spin in four, lies closer to parallel spins, at +81 meV per Fe in the rougher runs, but isn't counted as the best other state. The list leaves out further states, from +159 up."]}}